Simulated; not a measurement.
{"fragment": "Al(CH3CH(CH2)CH3)2Cp", "formula": "AlC13H23", "abbreviations": {"CH3CH(CH2)CH3": "isobutyl, C4H9", "Cp": "cyclopentadienyl, C5H5"}, "face": "IrAl(110)", "about": "Part of a network of reactions for the thermal atomic layer deposition of IrAl on itself. The slab was cut from the crystal at rev-vdW-DF2's lattice (a = 3.006 Å), and is 6.5 Å thick, with its lowest 50% of atoms held and Al and Ir outermost. In rev-vdW-DF2 it had the lowest surface energy, by only 1 to 3%, of 8 endings of 5 low-index faces that aren't polar, each in its smallest cell, at chemical potentials midway between those of the film's equilibria with its two neighbouring solids. In rev-vdW-DF2's tests of this slab with Cl, CO and an adatom, a finer k-mesh than the energies' moved an energy of adsorption by up to 0.04 eV (2.2%), a wider cell (where the site was the same) by 0.02 eV (1.0%), and more held layers by 0.08 eV (4.1%), where the percentages are of those energies' mean size.", "method": "Plane-wave PAW DFT. rev-vdW-DF2 made the structures and vibrations, from starts that learned potentials proposed, and r²SCAN+rVV10, optB88-vdW and RPBE are single points on those structures. optB88-vdW is close kin to rev-vdW-DF2, so their agreement shows little, and RPBE has no dispersion, so it binds large fragments too weakly. A star marks what is adsorbed. Each fragment is alone in its cell on a clean face, where a film that grows is crowded and rough. Energies are electronic, with no zero-point energy unless they say so. The slab is Al56Ir56, with its lowest 56 atoms held, in a cell of 1.79 nm² by 25 Å, with a dipole correction. Its k-mesh is 2×2 shifted for structures and 2×2 shifted for energies, which are extrapolated from a Gaussian smearing of 0.2 eV. Each energy had a search for lower electronic states. rev-vdW-DF2's also tested for a magnet, and the other methods have spin only where it found one. Free molecules and solids were relaxed in rev-vdW-DF2 too, in cells and meshes of their own, and each method has one cutoff for them and the slab. Atoms count as bonded within 1.22 times the sum of their covalent radii plus 0.1 Å, and hollows of different stacking aren't told apart. Wavenumbers are with the slab held still, so by the reduced mass the stretch of a bond to one of its atoms is too low, by up to about half where that atom is much the lighter.", "search": "The learned potential PET-MAD relaxed 112 starts, which were made by docking it at random sites. It then tried 96 changes to the lowest. Another learned potential relaxed 144 more starts. DFT relaxed 4 of the proposed structures.", "known_errors": ["Against 9 binding energies of H, O and small molecules on Ru, Rh and Ir, derived from measurements, the mean absolute error was 0.33 eV (29% of the mean size) in rev-vdW-DF2, 0.49 (43%) in r²SCAN+rVV10, 0.33 (29%) in optB88-vdW and 0.29 (25%) in RPBE. In rev-vdW-DF2, all of them were too strong. RPBE's error is mostly that of NH₃ and two alkanes, which it binds too weakly or not at all. In rev-vdW-DF2, 7 differences between them of over 0.2 eV (0.61 on average) were 25% off, and 100% had the right sign. So rev-vdW-DF2 missed our pass mark (0.2 eV and 25%, with differences under 50% off and 85% right in sign). Trends between faces are barely tested. No measured case had a halogen, a precursor or a large ligand, or was on Mo or a compound.", "In all 26 whole reactions that were checked against tabulated enthalpies (of metal halides, carbonyls and RuO₄), all four methods put the way from the gaseous precursor to the film too far uphill, by a mean 1.6 to 1.9 eV a molecule (47% to 57% of the mean size). Their spread doesn't show this error, and how it's shared among the steps is unknown.", "A random 75 early fragments were searched again, about three times as hard and from another seed. In rev-vdW-DF2 that found a state over 0.1 eV lower (3% of a mean formation energy) in 6 of them, by at most 0.8 eV. The larger ones among them had had about 50 to 65 starts on PET-MAD, where later ones have 112."], "first_starts_that_became_something_else_on_PET-MAD": {"Al(CH3CH(CH2)CH3)2* + (Cp)*": 12, "Al(CH3CH(CH2)CH3)(Cp)* + CH3CH(CH2)CH3*": 5, "Al(CH3CH(CH3)CH2CHCHCHCHCH)(CH3CH(CH2)CH3)*": 1, "Al(CH3CH(CH2)CH3)* + C6H6* + CH3CH2CH3*": 1}, "adsorption_energy_eV": {"reaction": "Al(CH3CH(CH2)CH3)2Cp(g) → Al(CH3CH(CH2)CH3)2(Cp)*", "rev-vdW-DF2": -3.28, "r²SCAN+rVV10": -3.9, "optB88-vdW": -3.0, "RPBE": -0.76, "range": "3.14 eV, 115% of their mean size (0.90 eV without RPBE)", "signs": "agree"}, "formation_energy_eV": {"reaction": "Al(solid) + 13 CH4(g) → Al(CH3CH(CH2)CH3)2(Cp)* + 14.5 H2(g)", "rev-vdW-DF2": 7.61, "r²SCAN+rVV10": 8.36, "optB88-vdW": 7.66, "RPBE": 12.1, "range": "4.49 eV, 50% of their mean size (0.75 eV without RPBE)", "signs": "agree"}, "desorption": {"about": "Whole, by detailed balance with an ideal gas, assuming that every collision sticks with no barrier, on 15 sites a nm². It may react sooner. The adsorbate's atoms vibrate harmonically on a rigid slab, with imaginary modes and those under 50 cm⁻¹ raised to that, which understates the entropy of what is loosely bound.", "°C": [200, 300, 400], "rev-vdW-DF2_zero_point_change_on_adsorbing_eV": -0.01, "free_energy_of_adsorption_at_10_Pa_eV": {"rev-vdW-DF2": [-1.6, -1.24, -0.89], "r²SCAN+rVV10": [-2.22, -1.86, -1.51], "optB88-vdW": [-1.31, -0.96, -0.6]}, "log10_rate_constant_per_s": {"rev-vdW-DF2": [-13.3, -7.2, -3.0], "r²SCAN+rVV10": [-19.9, -12.7, -7.6], "optB88-vdW": [-10.2, -4.7, -0.8], "range": [9.7, 8.0, 6.8]}, "unbound_at_this_structure_or_too_weakly_bound_for_a_rate_in": ["RPBE"]}, "in_rev-vdW-DF2": {"bonded": "Al to 1 Al and 2 Ir; C to 1 Ir (×5); C to 1 Al", "bonds_to_the_slab_Å": {"Al1–Ir(s)": [2.47, 2.66], "Al1–Al(s)": [2.6], "C2–Ir(s)": [2.24], "C28–Ir(s)": [2.21], "C30–Ir(s)": [2.21], "C32–Ir(s)": [2.24], "C34–Ir(s)": [2.21], "C36–Al(s)": [2.32]}, "own_bonds_Å": {"Al1–C2": 2.51, "C2–C5": 1.54, "C5–C7": 1.53, "C5–C11": 1.52, "Al1–C15": 1.99, "C15–C18": 1.54, "C18–C20": 1.53, "C18–C24": 1.53, "C28–C30": 1.45, "C30–C32": 1.5, "C32–C34": 1.45, "Al1–C36": 2.22, "C28–C36": 1.52, "C34–C36": 1.53}, "bader_charge_e": 0.02, "bader_charges_e": {"Al1": 2.13, "C2": -0.22, "C5": 0.06, "C7": 0.02, "C11": 0.01, "C15": -0.66, "C18": 0.09, "C20": 0.02, "C24": 0.03, "C28": -0.13, "C30": -0.15, "C32": -0.17, "C34": -0.12, "C36": -0.68}, "work_function_eV": {"clean": 5.18, "with_it": 4.42}, "d_band_centre_of_the_bonded_atoms_when_clean_eV": -1.7, "largest_move_of_a_slab_atom_Å": 0.27, "wavenumbers_cm-1": "35 47 57 70 78 88 105 124 149 160 181 188 195 210 221 234 239 249 260 265 305 311 361 366 380 388 398 402 424 539 547 584 629 657 684 738 748 804 808 851 864 869 881 896 914 923 925 931 939 939 955 966 990 1004 1032 1034 1047 1051 1069 1144 1145 1149 1155 1176 1187 1221 1240 1257 1262 1291 1300 1302 1318 1324 1341 1346 1361 1367 1380 1386 1416 1425 1428 1437 1443 1446 1448 1450 2521 2754 2847 2855 2875 2905 2911 2918 2919 2924 2938 2960 2970 2982 2985 2993 2997 2999 3002 3049 3056 3065 3079", "poses_and_their_eV_above_it_on_the_structures_mesh": [["Al to 1 Al and 2 Ir; C to 1 Ir (×5); C to 1 Al", 0.0], ["Al to 1 Al and 1 Ir; C to 1 Ir (×4); C to 1 Al", 0.14], ["Al to 1 Al and 1 Ir; C to 1 Ir (×4); C to 1 Al", 0.42]], "structure_Å": "Al1 0.00 0.00 1.87; C2 -2.03 -1.46 2.10; H3 -1.45 -0.97 2.92; H4 -1.64 -2.49 2.14; C5 -3.45 -1.54 2.70; H6 -4.14 -1.93 1.89; C7 -3.49 -2.58 3.82; H8 -4.50 -2.66 4.25; H9 -3.19 -3.58 3.45; H10 -2.80 -2.30 4.64; C11 -3.98 -0.20 3.19; H12 -5.04 -0.28 3.49; H13 -3.40 0.14 4.06; H14 -3.91 0.60 2.43; C15 -0.17 1.05 3.55; H16 -1.19 1.48 3.53; H17 -0.15 0.38 4.44; C18 0.86 2.17 3.75; H19 0.87 2.79 2.83; C20 2.27 1.61 3.92; H21 2.58 1.04 3.03; H22 2.31 0.93 4.80; H23 3.01 2.41 4.07; C24 0.48 3.08 4.92; H25 1.20 3.91 5.03; H26 0.47 2.51 5.87; H27 -0.52 3.52 4.77; C28 2.60 -1.95 1.96; H29 3.23 -1.19 2.43; C30 3.05 -3.33 1.91; H31 3.97 -3.67 2.39; C32 1.83 -4.20 1.91; H33 1.86 -5.18 2.40; C34 0.67 -3.34 1.98; H35 -0.22 -3.71 2.49; C36 1.10 -1.90 2.19; H37 0.93 -1.65 3.27; Al(s) 0.77 -1.54 -0.07; Ir(s) -1.78 -0.68 0.02; Ir(s) 0.78 1.07 -0.21; Ir(s) 3.22 -2.44 -0.11; Ir(s) 0.82 -4.13 -0.08"}, "notes_on_the_results": {"doubts": ["It has a ring that lies on the slab, and holds its Al by only one carbon, so it's well on the way to splitting."]}, "run_times": ["a search for a fragment's poses with the learned potential PET-MAD (149 atoms): 1,536 s on 16 vCPUs (AMD EPYC).", "relaxations with a learned potential, and not DFT (149 atoms): 44 s on one shared H100.", "rev-vdW-DF2 relaxation of a slab, 5 runs (112 to 149 atoms): 81 to 3,518 s each on 16 vCPUs (AMD EPYC, Intel Xeon).", "rev-vdW-DF2 single point on a slab, with a search for lower electronic states, 3 runs (112 to 149 atoms): 57 to 543 s each on 16 vCPUs (AMD EPYC).", "r²SCAN+rVV10 single point on a slab, with a search for lower electronic states, 2 runs (112 to 149 atoms): 245 to 286 s each on 16 vCPUs (AMD EPYC, Intel Xeon).", "optB88-vdW single point on a slab, with a search for lower electronic states, 2 runs (112 to 149 atoms): 75 to 192 s each on 16 vCPUs (AMD EPYC, Intel Xeon).", "RPBE single point on a slab, with a search for lower electronic states, 2 runs (112 to 149 atoms): 50 to 139 s each on 16 vCPUs (AMD EPYC, Intel Xeon).", "rev-vdW-DF2 force constants of an adsorbate by finite differences in the DFT code, 7 runs (149 atoms): 797 to 3,166 s each on 16 vCPUs (AMD EPYC, Intel Xeon)."]}